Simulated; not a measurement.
{"formula": "Zr2TiAs2", "space_group": "P4/mbm", "property": "electric field gradients and quadrupole couplings", "method": {"name": "r²SCAN", "program": "dft", "known_error": "In our tests on 74 crystals, 83 quadrupole couplings of various elements lay typically 10% from the measured ones, and within 25% four times in five, though small ones can be far off."}, "notes": ["The gradients are for atoms at rest. Vzz is the tensor's principal value of largest size. A coupling is the size of eQVzz/h, for the isotope's tabulated quadrupole moment Q (Stone, IAEA, INDC(NDS)-0833, 2021)."], "caution": "Some of these results are doubtful; see the notes after them.", "structure": {"cell": {"a": 7.013, "c": 3.731}, "sites": [["Zr", "4g", 0.1594, 0.6594, 0], ["Ti", "2b", 0, 0, 0.5], ["As", "4h", 0.3538, 0.8538, 0.5]], "relaxed_in": "r²SCAN", "starting_structure": "a calculated one from the Alexandria database"}, "values": {"sites": {"Zr": {"Vzz_1e21_V_per_m2": 3.7, "asymmetry": 0.7, "isotope": "91Zr", "quadrupole_coupling_size_MHz": 15.7, "highest_NQR_line_MHz": 4.38}, "Ti": {"Vzz_1e21_V_per_m2": -3.15, "asymmetry": 0.0, "isotope": "49Ti", "quadrupole_coupling_size_MHz": 18.8, "highest_NQR_line_MHz": 4.03}, "As": {"Vzz_1e21_V_per_m2": 4.47, "asymmetry": 0.53, "Vzz_axis": "at right angles to c (towards a neighbouring As)", "isotope": "75As", "quadrupole_coupling_size_MHz": 33.6, "highest_NQR_line_MHz": 17.6}}}, "ground_state": {"method": "r²SCAN", "program": "dft", "energy_above_hull_meV_per_atom": 109, "magnetic_order": "none"}, "notes_on_the_results": {"notes": ["By Löwdin's projections, As's p orbital along the axis of Vzz holds 1.20 electrons, and the two across it 1.31 each on average. These counts move charge from anions to cations, so they compare only between sites with like neighbours, and to about 0.03 electron. In our tests an imbalance of under 0.2 electron followed the gradient poorly.", "At Zr and Ti, a coarser mesh of k-points may change the gradient by up to a quarter, or by 0.04 × 10²¹ V/m² where it is small."]}, "run_times": {"this_property": ["r²SCAN single point with electric field gradients (10 atoms, 2,156 k-points): 27 s on 16 vCPUs (Intel Xeon).", "r²SCAN single point with electric field gradients (10 atoms, 1,000 k-points): 39 s on 4 vCPUs (Intel Xeon).", "r²SCAN single point (10 atoms, 450 k-points): 35 s on 4 vCPUs (Intel Xeon).", "Together these used 12 vCPU-minutes."]}}